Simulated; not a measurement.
{"title": "On MgF₂(110), one Mg atom takes 1 CH₃CN", "sort": "ligand addition", "process": "A model of a step in thermal atomic layer etching. Materials and reagents are varied systematically, so this pair needn't be a known or workable etch.", "surface": "MgF₂(110). The reacting atom is one of the top Mg atoms, chosen for its low coordination. It starts with 5 F as neighbours, of which no F is terminal.", "notation": "Each energy is that of its equation's right side less the left, so it's negative where energy is released. What isn't in square brackets is a gas.", "series": [{"series": "On fluorides and fluorinated surfaces, a metal atom takes 1 CH₃CN", "what_changes": "the surface", "here": "MgF₂(110)"}, {"series": "On MgF₂(110), one Mg atom takes 1 of a neutral base", "what_changes": "the ligand", "here": "CH₃CN"}, {"series": "On MgF₂(110), one Mg atom takes one CH₃CN after another", "what_changes": "their number", "here": 1}], "method": {"slab": "The slab was cut from the crystal, at r²SCAN+rVV10's lattice, as a stoichiometric and nonpolar one whose ending the learned potential PET-MAD chose. Both its sides were relaxed in r²SCAN+rVV10 before its lowest atoms were held. For this record DFT relaxed all but the 40 held atoms of the slab's 144 (Mg₄₈F₉₆), in a periodic cell of 13.02 by 13.78 Å at 62° (1.58 nm²) that is 30 Å high.", "dft": "Plane-wave PAW DFT in our DFT code, with a cutoff of 570 eV (around which the plane waves fade out), the Γ point alone, Gaussian smearing of 0.02 eV and a dipole correction. Each gas is one molecule in a box, at the same cutoff. Structures were converged on r²SCAN+rVV10's own forces, to 0.03 eV/Å unless a doubt says otherwise, by our optimiser, in which a learned potential only chooses the next point. Each energy is then a single point with a search for lower electronic states, magnetic ones included. The values in HSE06-D3(BJ), rev-vdW-DF2, RPBE and ωB97M-V are such single points on r²SCAN+rVV10's structures, and not those methods' own minima or saddles. RPBE has no dispersion term, so can put a state that dispersion binds, as it does a large adsorbed molecule, far too high.", "search": "Each changed surface was searched with the potential PET-MAD-S 1.6, learned from r²SCAN without spin, with D3(BJ) added, in 144 to 528 relaxations from random starts, short hot dynamics, ligands placed anew and hops of anions. Only forms in which every ligand is whole and bonded to the reacting atom, and no other metal atom has moved by over 1.6 Å, were counted. Those counts include a deeper search, from new starts and with more moves of anions, for the surface without its Mg atom and 2 F. The vacancy was also searched without the limit on moves. Molecules' shapes and spins were searched with the learned potential OrbMol-v2. DFT relaxed the lowest one or few of each, and its own lowest is given. A lower form may exist.", "crystal": "The bulk crystal is MgF₂ in the space group P4_2/mnm, relaxed in r²SCAN+rVV10, with a 5×5×7 mesh of k-points."}, "known_errors": ["This sort of step hasn't been checked against measurements on surfaces.", "A search with twice the effort and another seed led DFT to a form of one of the changed surfaces over 0.1 eV lower in 11 of 46 repeated cases (by up to 1.33 eV). Those repeats were made without any deeper search. On halides, slabs with 1.5 to 2.1 times the atoms changed 12 cases' energies by 0.076 eV on average (2.1% of their mean size), and by at most 0.22. VASP, on the same structures and where it found the same total moments, changed 26 cases' energies by 0.035 eV on average (1.3% of their mean size), and by at most 0.18. A finer k-mesh changed 24 cases' energies by 0.007 eV on average (0.2% of their mean size), and by at most 0.08.", "With two or more ligands on the atom, one search alone can miss a far lower form. ", "Molecules and crystals passed our check of the changes between like cases, against measured or tabulated enthalpies, which include the vibrations that these energies lack. r²SCAN+rVV10's mean errors, with their shares of the enthalpies' mean size, were 0.17 eV (5%) for 19 sublimations of halides, 0.10 eV (9%) for 13 gaseous dimers and adducts, 0.31 eV (33%) for 9 gas reactions that each exchange two to four F for Cl (half of it from InF₃ alone) and 0.33 eV (35%) for 4 reactions that form gaseous acetylacetonates. In the first two groups its values mostly lie above the enthalpies. On r²SCAN+rVV10's structures the four shares were 4, 8, 50 and 52% in HSE06-D3(BJ); 11, 10, 39 and 46% in rev-vdW-DF2; 43, 42, 41 and 53% in RPBE; 4, 5, 35 and 24% in ωB97M-V.", "Energies are electronic ones, extrapolated to no smearing, with no zero-point, thermal or entropy terms and no spin–orbit coupling. They hold for this slab and coverage, and the slab's size wasn't varied for this case.", "These are differences between minima. No barrier was calculated, nor any decomposition of the ligands, and each gas is the one written molecule, though some would condense or form larger ones."], "values": [{"quantity": "energy to take up the last ligand", "definition": "[the starting surface] + CH₃CN → [the surface with 1 CH₃CN on its Mg atom]", "eV": {"r²SCAN+rVV10": -1.26, "HSE06-D3(BJ)": -1.21, "rev-vdW-DF2": -1.12, "RPBE": -0.6, "ωB97M-V": -1.22}, "agreement": "The 4 methods with dispersion agree on the sign, and span 0.14 eV, or 11% of r²SCAN+rVV10's value. RPBE, without dispersion, has the same sign as r²SCAN+rVV10."}, {"quantity": "energy for the atom to leave with its ligands", "definition": "[the surface with 1 CH₃CN on its Mg atom] → [the surface without its Mg atom and 2 F] + MgF₂(CH₃CN)", "eV": {"r²SCAN+rVV10": 6.38, "HSE06-D3(BJ)": 6.1, "rev-vdW-DF2": 5.55, "RPBE": 4.1, "ωB97M-V": 6.14}, "agreement": "The 4 methods with dispersion agree on the sign, and span 0.83 eV, or 13% of r²SCAN+rVV10's value. RPBE, without dispersion, has the same sign as r²SCAN+rVV10."}, {"quantity": "energy for the atom to leave as its plain halide", "definition": "[the starting surface] → [the surface without its Mg atom and 2 F] + MgF₂", "eV": {"r²SCAN+rVV10": 6.21, "HSE06-D3(BJ)": 5.95, "rev-vdW-DF2": 5.42, "RPBE": 4.37, "ωB97M-V": 5.95}, "agreement": "The 4 methods with dispersion agree on the sign, and span 0.79 eV, or 13% of r²SCAN+rVV10's value. RPBE, without dispersion, has the same sign as r²SCAN+rVV10."}, {"quantity": "energy of the whole removal from this site", "definition": "[the starting surface] + CH₃CN → [the surface without its Mg atom and 2 F] + MgF₂(CH₃CN)", "eV": {"r²SCAN+rVV10": 5.11, "HSE06-D3(BJ)": 4.89, "rev-vdW-DF2": 4.42, "RPBE": 3.5, "ωB97M-V": 4.92}, "agreement": "The 4 methods with dispersion agree on the sign, and span 0.69 eV, or 14% of r²SCAN+rVV10's value. RPBE, without dispersion, has the same sign as r²SCAN+rVV10."}, {"quantity": "energy of the vacancy's healing", "definition": "[the surface without its Mg atom and 2 F] → [the surface without its Mg atom and 2 F, with its other metal atoms free to change sites]", "eV": {"HSE06-D3(BJ)": -0.99, "rev-vdW-DF2": -1.0, "RPBE": -0.99, "ωB97M-V": -1.03}}, {"quantity": "energy of the whole removal from the bulk crystal", "definition": "[one Mg atom's share of the bulk crystal] + CH₃CN → MgF₂(CH₃CN)", "eV": {"r²SCAN+rVV10": 3.28, "HSE06-D3(BJ)": 3.17, "rev-vdW-DF2": 2.82, "RPBE": 2.17, "ωB97M-V": 3.14}, "agreement": "The 4 methods with dispersion agree on the sign, and span 0.46 eV, or 14% of r²SCAN+rVV10's value. RPBE, without dispersion, has the same sign as r²SCAN+rVV10."}], "notes": ["The energies of leaving and removal are to the vacancy at the atom's own site. Adding the energy of healing gives them once its neighbours have moved."], "states": {"about": "All of these are r²SCAN+rVV10's, unless a key names another method. An atom's number is its place in the cell, and a bonded neighbour is any atom within about 1.3 times the sum of the covalent radii. A slab's gap and edges are those of the whole thin slab at its k-points, surface states and underside included, so they aren't the material's own. Where a molecule has no bound empty level, its LUMO is a state of its box. The dipole is the whole cell's, and is positive where its positive end is on top. Numbers differ from state to state. Positions are those of the reacting atom, its ligands and their bonded neighbours, or of the atoms around a vacancy, with the vacuum along +z.", "each": [{"state": "the starting surface", "formula": "Mg₄₈F₉₆", "bonded_neighbours_Å": {"Mg47": "F111 1.91, F96 1.96, F128 1.96, F121 1.96, F118 1.96"}, "bonds_that_tie_it_to_the_surface_Å": {"Mg47": [1.91, 1.96, 1.96, 1.96, 1.96]}, "bader_charges_e": {"Mg47": 1.8}, "gap_eV": {"r²SCAN+rVV10": 6.8, "HSE06-D3(BJ)": 8.13}, "band_edges_from_the_vacuum_eV": {"r²SCAN+rVV10": {"highest_filled": -9.19, "lowest_empty": -2.39}, "HSE06-D3(BJ)": {"highest_filled": -10.33, "lowest_empty": -2.2}}, "dipole_e_Å": 0.01, "positions_Å": "Mg47 3.25 3.04 13.72; F96 2.03 4.55 13.90; F111 3.25 3.04 11.81; F118 4.48 1.52 13.90; F121 4.49 4.55 13.90; F128 2.03 1.52 13.91"}, {"state": "the surface with 1 CH₃CN on its Mg atom", "formula": "Mg₄₈C₂H₃NF₉₆", "other_starts_relaxed_by_dft_lie_higher_by_eV": [0.0], "bonded_neighbours_Å": {"Mg47": "F128 1.98, F96 1.99, F111 2.00, F118 2.00, F121 2.02, N145 2.14"}, "bonds_that_tie_it_to_the_surface_Å": {"Mg47": [1.98, 1.99, 2.0, 2.0, 2.02]}, "ligands'_bonds_to_metal_atoms_Å": ["CH₃CN: N145–Mg47 2.14"], "rise_from_its_starting_place_Å": 0.14, "bader_charges_e": {"Mg47": 1.79, "N145": -1.42, "sum over the ligands": 0.03}, "gap_eV": {"r²SCAN+rVV10": 6.78, "HSE06-D3(BJ)": 8.09}, "band_edges_from_the_vacuum_eV": {"r²SCAN+rVV10": {"highest_filled": -8.35, "lowest_empty": -1.57}, "HSE06-D3(BJ)": {"highest_filled": -9.49, "lowest_empty": -1.4}}, "dipole_e_Å": 0.74, "positions_Å": "Mg47 3.25 3.04 13.86; F96 2.02 4.60 13.85; F111 3.24 3.03 11.86; F118 4.52 1.49 13.82; F121 4.52 4.60 13.75; F128 2.02 1.48 13.87; N145 3.57 3.20 15.97; C146 4.38 3.53 16.72; C147 5.40 3.99 17.61; H148 5.92 4.83 17.13; H149 6.12 3.19 17.77; H150 4.97 4.30 18.56"}, {"state": "CH₃CN", "formula": "C₂H₃N", "bader_charges_e": {"N1": -1.26}}, {"state": "the surface without its Mg atom and 2 F", "formula": "Mg₄₇F₉₄", "other_starts_relaxed_by_dft_lie_higher_by_eV": [0.09, 0.3], "bonded_neighbours_Å": {"F109": "Mg31 1.88, Mg29 1.89", "F94": "Mg47 1.87, Mg22 1.88", "F116": "Mg46 1.85, Mg34 1.88", "F125": "Mg20 1.86, Mg46 1.88", "Mg47": "F94 1.87, F131 1.89, F112 1.94, F97 2.03, F121 2.07", "Mg36": "F130 1.87, F131 1.88, F117 1.92, F119 2.04, F118 2.06", "Mg22": "F94 1.88, F127 1.89, F96 1.94, F126 1.98, F95 2.09", "Mg20": "F125 1.86, F133 1.90, F124 1.94, F126 1.99, F93 2.02"}, "gap_eV": {"r²SCAN+rVV10": 6.23, "HSE06-D3(BJ)": 7.53}, "dipole_e_Å": 0.28, "positions_Å": "Mg20 -0.02 1.34 13.72; Mg22 0.05 4.73 13.71; Mg36 6.48 4.38 13.76; Mg47 3.29 5.99 13.79; F94 1.91 4.73 13.98; F109 3.29 3.06 11.81; F116 4.62 1.34 13.96; F125 1.82 1.34 13.99"}, {"state": "MgF₂(CH₃CN)", "formula": "MgC₂H₃NF₂", "bonded_neighbours_Å": {"Mg1": "F3 1.77, F2 1.77, N4 2.11"}, "bader_charges_e": {"Mg1": 1.77, "F2": -0.9, "F3": -0.9, "N4": -1.41}, "homo_lumo_gap_eV": {"r²SCAN+rVV10": 5.38, "HSE06-D3(BJ)": 6.93}, "positions_Å": "Mg1 8.13 7.48 7.68; F2 7.12 7.88 6.29; F3 9.25 6.33 8.42; N4 7.90 9.08 9.05; C5 7.77 9.95 9.78; C6 7.60 11.04 10.70; H7 8.49 11.67 10.69; H8 7.45 10.66 11.71; H9 6.74 11.64 10.41"}, {"state": "MgF₂", "formula": "MgF₂", "bonded_neighbours_Å": {"Mg1": "F3 1.74, F2 1.74"}, "bader_charges_e": {"Mg1": 1.78, "F3": -0.89}}, {"state": "the surface without its Mg atom and 2 F, with its other metal atoms free to change sites", "formula": "Mg₄₇F₉₄", "bonded_neighbours_Å": {"Mg22": "F95 1.91, F110 1.92, F120 1.97, F117 1.98, F127 1.99", "F110": "Mg22 1.92, Mg29 1.98, Mg31 1.99", "F117": "Mg46 1.95, Mg22 1.98, Mg34 2.05", "F95": "Mg22 1.91, Mg47 1.91", "F127": "Mg46 1.99, Mg22 1.99, Mg20 2.01", "F120": "Mg22 1.97, Mg47 1.97, Mg36 1.98", "Mg20": "F94 1.87, F133 1.90, F126 1.96, F93 2.01, F127 2.01", "Mg24": "F97 1.87, F128 1.90, F100 1.96, F99 2.01, F98 2.01"}, "gap_eV": {"r²SCAN+rVV10": 6.66, "HSE06-D3(BJ)": 7.96}, "dipole_e_Å": 0.46}]}, "run_times": ["r²SCAN+rVV10 relaxation in our DFT code, with the learned potential PET-MAD choosing the steps, 7 runs (141 to 150 atoms): 34 to 172 s each on 16 vCPUs (AMD EPYC, Intel Xeon).", "r²SCAN+rVV10 single point in our DFT code, with a search for lower electronic states, 7 runs (141 to 150 atoms): 56 to 198 s each on 16 vCPUs (AMD EPYC, Intel Xeon).", "search for low forms with the learned potential PET-MAD and D3(BJ), 5 runs (141 to 150 atoms): 1,224 to 3,923 s each on 16 vCPUs (AMD EPYC, Intel Xeon).", "search for low forms with the learned potential PET-MAD and D3(BJ) (144 atoms): 3,133 s on 32 vCPUs (AMD EPYC).", "rev-vdW-DF2 single point in our DFT code, with a search for lower electronic states, 4 runs (141 to 150 atoms): 37 to 123 s each on 16 vCPUs (AMD EPYC, Intel Xeon).", "RPBE single point in our DFT code, with a search for lower electronic states, 4 runs (141 to 150 atoms): 31 to 65 s each on 16 vCPUs (AMD EPYC, Intel Xeon).", "HSE06-D3(BJ) single point in our DFT code, with a search for lower electronic states (144 atoms): 17 s on one H100.", "ωB97M-V single point in our DFT code, with a search for lower electronic states, 3 runs (141 to 144 atoms): 32 to 34 s each on one H200.", "HSE06-D3(BJ) single point in our DFT code, with a search for lower electronic states (150 atoms): 420 s on 16 vCPUs (AMD EPYC).", "ωB97M-V single point in our DFT code, with a search for lower electronic states (150 atoms): 1,936 s on 16 vCPUs (Intel Xeon 6975P-C).", "search for a molecule's low forms with the learned potential OrbMol-v2, 3 runs (3 to 9 atoms): 13 to 19 s each on 8 vCPUs (AMD EPYC).", "r²SCAN+rVV10 relaxation of a molecule in our DFT code, with the learned potential OrbMol-v2 choosing the steps, 3 runs (3 to 9 atoms): 17 to 37 s each on 16 vCPUs (AMD EPYC, Intel Xeon).", "r²SCAN+rVV10 single point of a molecule in our DFT code, with a search for lower electronic states, 3 runs (3 to 9 atoms): 31 to 112 s each on 8 vCPUs (AMD EPYC, Intel Xeon).", "rev-vdW-DF2 single point of a molecule in our DFT code, with a search for lower electronic states, 3 runs (3 to 9 atoms): 17 to 87 s each on 8 vCPUs (AMD EPYC, Intel Xeon).", "RPBE single point of a molecule in our DFT code, with a search for lower electronic states, 3 runs (3 to 9 atoms): 12 to 51 s each on 8 vCPUs (AMD EPYC, Intel Xeon).", "HSE06-D3(BJ) single point of a molecule in our DFT code, with a search for lower electronic states, 2 runs (3 to 6 atoms): 21 to 26 s each on 8 vCPUs (AMD EPYC).", "a run of our DFT code that needed more memory (6 atoms): 226 s on 8 vCPUs (Intel Xeon).", "ωB97M-V single point of a molecule in our DFT code, with a search for lower electronic states, 2 runs (6 to 9 atoms): 77 to 92 s each on 16 vCPUs (AMD EPYC).", "HSE06-D3(BJ) single point in our DFT code, with a search for lower electronic states, 2 runs (141 atoms): 14 to 17 s each on one H200.", "HSE06-D3(BJ) single point of a molecule in our DFT code, with a search for lower electronic states (9 atoms): 46 s on 16 vCPUs (Intel Xeon).", "ωB97M-V single point of a molecule in our DFT code, with a search for lower electronic states (3 atoms): 62 s on 8 vCPUs (AMD EPYC).", "r²SCAN+rVV10 single point of the bulk crystal in our DFT code, with a search for lower electronic states (6 atoms): 4 s on 16 vCPUs (AMD EPYC).", "rev-vdW-DF2 single point of the bulk crystal in our DFT code, with a search for lower electronic states (6 atoms): 4 s on 16 vCPUs (AMD EPYC).", "RPBE single point of the bulk crystal in our DFT code, with a search for lower electronic states (6 atoms): 3 s on 16 vCPUs (AMD EPYC).", "HSE06-D3(BJ) single point of the bulk crystal in our DFT code, with a search for lower electronic states (6 atoms): 53 s on 16 vCPUs (AMD EPYC).", "ωB97M-V single point of the bulk crystal in our DFT code, with a search for lower electronic states (6 atoms): 18 s on one H200."]}